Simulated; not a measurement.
{"formula": "PuVF6", "space_group": "P-1", "property": "refractive index and optical absorption", "method": {"name": "r²SCAN+U by independent particles, moved to HSE06's gap, without excitons, local fields, phonons or spin–orbit coupling", "program": "dft", "known_error": "In our test on PbTe, whose gap spin–orbit coupling nearly closes, this method falsely made it a solar cell of 28% efficiency."}, "notes": ["Spin–orbit coupling, which is left out, splits a partly filled f shell, and may change the gap and this spectrum markedly.", "HSE06 can hold up moments and open a false gap in a compound that is really a metal, as many with one d electron or a mixed valence are.", "The onsets share the error of HSE06's gap. We have no test on such magnets, and in our tests on four magnetic dioxides of actinides HSE06 missed the measured gap by 0.3 eV on average.", "Coordinates of k are in the reciprocal axes of the conventional cell.", "The remaining notes are on the crystal's structure and ground state.", "A partly filled 5f shell has several states in r²SCAN, and a calculation can end in one that is up to 0.1 eV per atom above the lowest, with another gap and another ranking of the magnetic orders. An order of the 5f electrons can distort a crystal far more here than it really does: in our tests it strained a cubic one by 3.5%.", "r²SCAN puts the filled 5f levels of plutonium too high and the empty ones too low, so the real gap may be much wider than r²SCAN's, as it was by 1.5 to 2 eV in our tests of three dioxides.", "The ground state's two gaps alone don't show whether spin–orbit coupling has inverted the bands.", "With spin–orbit coupling a gap in r²SCAN+U is usually too narrow, unless the bands are inverted, so it needn't be nearer the real one than the gap without.", "r²SCAN+U can choose the wrong magnetic order, or give one to a crystal that really has none."], "caution": "Some of these results are doubtful; see the notes after them.", "values": {"refractive_index_at_long_wavelengths": 1.62, "electronic_permittivity": 2.64, "refractive_index_at_589_nm": 1.66, "refractive_index_at_589_nm_by_polarisation": {"at 34° from a": 1.57, "at 43° from b": 1.67, "at 47° from b": 1.74}, "birefringence_at_long_wavelengths": 0.117, "birefringence_at_589_nm": 0.164, "abbe_number": null, "onset_of_direct_absorption_at_1_per_μm_eV": 2.75, "onset_above_band_gap_eV": 0.05, "onset_of_direct_absorption_at_10_per_μm_eV": 3.37, "direct_absorption_at_589_nm_per_μm": 0, "efficiency_of_an_ideal_solar_cell_0.5_μm_thick_by_direct_absorption_percent": 5.8}, "structure": {"cell": {"a": 4.328, "b": 5.17, "c": 5.419, "alpha": 74.97, "beta": 70.42, "gamma": 82.96}, "sites": [["Pu", "1a", 0, 0, 0], ["V", "1h", 0.5, 0.5, 0.5], ["F", "2i", 0.1738, 0.2574, 0.5506], ["F", "2i", 0.2044, 0.6727, 0.768], ["F", "2i", 0.4535, 0.7827, 0.1743]], "relaxed_in": "r²SCAN+U (U = 1 eV on V)", "starting_structure": "a calculated one from the Alexandria database"}, "ground_state": {"method": "r²SCAN+U", "program": "dft", "energy_above_hull_meV_per_atom": 68, "magnetic_order": "ferromagnetic", "kind_of_order_is_decided_in_this_method": false}, "notes_on_the_results": {"notes": ["Spin–orbit coupling takes much of r²SCAN+U's gap, so this spectrum, which lacks it, may be far from the real one.", "Every transition is moved up by 2.18 eV, which makes the least direct gap 2.74 eV, as in HSE06. The band gap in HSE06 is 2.70 eV, and without phonons nothing is absorbed between the two.", "The transition across r²SCAN+U's least direct gap, at a point near k = (0.5, 0.34, 0.27), is forbidden or nearly so: its Kane energy 2|p|²/m is under 0.01 eV. No transition at that point up to 3.0 eV higher has a mean Kane energy of 1 eV.", "Some polarisation reaches 1 per μm at 2.74 eV, but from 3.12 to 3.29 eV none does, and only at 3.38 eV do they all. The first polarisation lies at 49° from b and the last at 30° from a, 59° apart. In between, the strongest absorption falls back to 0.00 per μm, at 3.22 eV.", "Up to 10 eV, the mean ε₂, smoothed by 0.1 eV, has 7 peaks, of which the lowest in energy and the most prominent are 0.36 at 2.9 eV, 1.4 at 3.4 eV, 0.94 at 6.8 eV and 0.85 at 7.4 eV.", "The mean index rises by 0.0498 from 656 to 486 nm, for an Abbe number of 13.3, which doesn't count, since the crystal absorbs at or near those wavelengths.", "Sunlight (AM1.5G) offers 4.0 mA/cm² above the band gap of 2.70 eV, of which a film 500 nm thick on a mirror, with no reflection at its front, absorbs 2.7. With only the radiative loss of a perfect absorber with that gap, a film's efficiency would be 5.8%. That is as uncertain as the absorption near the edge.", "The shift exceeds the gap that it corrects, so the strength of the absorption near the edge is uncertain. Where that absorption is strong, the index is uncertain too, even at long wavelengths. In a magnet one shift for all transitions is crude, and those within an ion's own shell, which colour many such crystals, are missing. With Pu, spin–orbit coupling could lower the edge by anything from almost nothing to about 1.2 eV, and no value from this spectrum is corrected for that. If p, d or f levels of Pu form a band edge, spin–orbit coupling mixes them, which can brighten a weak or forbidden transition, though not one that parity forbids, and can shrink the spread between polarisations. r²SCAN+U misplaces the f levels of Pu, so the transitions from or to them are unreliable.", "A weaker band lies below the main absorption, and the onset at 1 per μm may be either's.", "The remaining notes are on the crystal's structure and ground state.", "The crystal's relaxation moved far from the starting structure.", "The crystal's relaxation began in space group Fm-3m with 8 atoms in the primitive cell, and didn't keep that symmetry.", "The ground state's moments on plutonium are the spins alone, without the orbital moments that spin–orbit coupling brings. The real moments on plutonium, and their order, may be quite different, or they may vanish.", "The magnetic order is undecided, since an opposed order that is relaxed from the starting structure is too close to parallel spins to rank.", "A state with opposed spins, in a cell of another shape, lies about as low, and the real crystal may be in it."]}, "run_times": {"this_property": ["HSE06 single point with band energies, 2 runs (8 atoms, 75 k-points, bands at 8 k-points, spin-polarised): 3.4 to 6.1 min each on 16 vCPUs (Intel Xeon).", "PBEsol+U single point, 2 runs (8 atoms, 24 k-points, spin-polarised): 11 to 24 s each on 4 vCPUs (Intel Xeon).", "PBEsol+U search for the lowest filling of the orbitals (8 atoms, 24 k-points, spin-polarised, light settings): 43 s on 4 vCPUs (Intel Xeon).", "r²SCAN+U single point with independent-particle optics, 2 runs (8 atoms, 360 k-points, spin-polarised): 83 s (1 k-point for the optics, 28 empty bands) and 5.7 min (42 empty bands, k·p interpolation between the k-points) on 16 vCPUs (Intel Xeon).", "Together these used 4.5 vCPU-hours."]}}